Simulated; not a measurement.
{"formula": "Ba6AsTe2Br3", "space_group": "C2/m", "property": "plasma frequency and Fermi velocity", "method": {"name": "r²SCAN+rVV10", "program": "The DFT code and BoltzTraP2 26.3.1", "known_error": "In our tests on 28 metals, its plasma frequencies missed the measured ones by 13% in the median and were mostly too high, most of all in the magnets Fe and FeSn, at 1.7 and 2.6 times the measured."}, "notes": ["BoltzTraP2 interpolated the bands from 402 irreducible k-points. The sums over the Fermi surface are at 300 K, without spin–orbit coupling. The plasma frequency is Drude's, unscreened. All electrons are taken to have one mean free path λ, which isn't calculated. Correlations that make electrons heavier are left out."], "structure": {"cell": {"a": 8.394, "b": 14.513, "c": 8.088, "beta": 110.18}, "sites": [["Ba", "4i", 0.2353, 0, 0.758], ["Ba", "8j", 0.2384, 0.1581, 0.2407], ["As", "2a", 0, 0, 0], ["Te", "4g", 0, 0.3338, 0], ["Br", "2d", 0, 0.5, 0.5], ["Br", "4h", 0, 0.1712, 0.5]], "relaxed_in": "r²SCAN+rVV10", "starting_structure": "a calculated one from the Alexandria database"}, "values": {"plasma_frequency_eV": 2.99, "rms_fermi_velocity_1e5_m_per_s": 6.13, "resistivity_times_mean_free_path_1e-16_ohm_m2": 34.5, "lowest_plasma_frequency_eV": 2.81, "highest_plasma_frequency_eV": 3.11, "resistivity_times_mean_free_path_along_best_axis_1e-16_ohm_m2": 32.6, "resistivity_times_mean_free_path_along_worst_axis_1e-16_ohm_m2": 37.7}, "ground_state": {"method": "r²SCAN+rVV10", "program": "dft", "energy_above_hull_meV_per_atom": 7, "magnetic_order": "none"}, "notes_on_the_results": {"notes": ["The plasma frequency is 3.11 eV along b, 3.06 at 20° from a and 2.81 at 20° from the normal to the ab plane, with a root mean square of 2.99. On their own k-mesh, these sums have 0.35 states per eV and atom at the Fermi level.", "The resistivity times λ is 32.6 × 10⁻¹⁶ Ω m² along b, 33.5 at 13° from a and 37.7 at 13° from the normal to the ab plane, with a harmonic mean of 34.5."]}, "run_times": {"this_property": ["r²SCAN+rVV10 single point with band energies, 5 runs (12 atoms, 5×5×5 k-mesh): from 12 s (bands at 150 k-points) to 44 s (bands at 320 k-points) on 16 vCPUs, summing to 2.3 min.", "BoltzTraP2, band interpolation and Boltzmann transport, 3 runs (12 atoms, 5 bands): from 3 s (55 irreducible k-points) to 5 s (402 irreducible k-points) on 4 vCPUs (AMD EPYC), summing to 11 s.", "Together these used 37 vCPU-minutes."]}}